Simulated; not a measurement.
{"formula": "Ca6Tl5Sn", "space_group": "Cmmm", "property": "orbital make-up of the electronic states", "method": {"name": "r²SCAN, with Löwdin's projections of the states", "program": "our DFT code", "known_error": "In our tests on 61 crystals, our DFT code and VASP agreed within 0.05 eV on a centre and 1 point on a share nine times in ten, but another choice of orbitals often changes a share by 10 to 60% of itself, and typically moves a centre by 0.1 eV, or by 0.3 for an early metal's d and 0.7 for a metal's p."}, "notes": ["Our DFT code projects the states on free atoms' orbitals, made orthogonal by Löwdin's method, and our own script averages over energy, so counts and shares are approximate.", "A shell's centre is the mean energy of the middle 80% of its filled states, over all its element's atoms, and its marks are the means around their 10% and 90% points. Its count includes its share of the bonds, so a formally empty shell has one too.", "Energies are from the Fermi level, and states are counted down to −17 eV. A shell may have gaps between its marks, so its centre is a mean and needn't be a level. Weight in a distant band can pull a mark far out, and the centre too.", "Densities of states are of both spins, and are converged to about 5%, except beside narrow peaks and in dips. Those at the Fermi level are averaged over about 0.1 eV, so beside a steep edge they take in its tail.", "The rest of the states lies in shells that aren't named, such as most elements' outer s, or in no orbital, as between the atoms. Most metals' empty p shells aren't projected on, so their neighbours' counts and shares take in part of that weight.", "The empty d shell of Ca is projected on for the shares, and not for the counts.", "The d shell of Ca is wide enough to take in part of the neighbours' states, so its weight at the Fermi level can be too high.", "These states are calculated without spin–orbit coupling, which would split Sn 5p and Tl 6p."], "values": {"filled_shells": {"Tl 6s": {"electrons_per_atom": 1.7, "centre_eV": -6.64, "lower_mark_eV": -7.9, "upper_mark_eV": -3.6}, "Tl 6p": {"electrons_per_atom": 2.6, "centre_eV": -1.56, "lower_mark_eV": -4.7, "upper_mark_eV": -0.4}, "Sn 5s": {"electrons_per_atom": 1.7, "centre_eV": -7.11, "lower_mark_eV": -8.1, "upper_mark_eV": -4.2}, "Sn 5p": {"electrons_per_atom": 3.6, "centre_eV": -1.8, "lower_mark_eV": -3.5, "upper_mark_eV": -0.6}}, "states_at_the_fermi_level_per_eV_per_atom": 0.46, "mean_states_per_eV_per_atom_in_ranges_from_the_fermi_level": {"−1.5 to 0 eV": 0.53, "−0.3 to 0 eV": 0.47, "0 to 0.3 eV": 0.44, "0 to 1.5 eV": 0.48}, "shares_at_the_fermi_level_percent": {"Tl 6p": 48, "Ca 3d": 32, "Sn 5p": 10, "Tl 6s": 5, "Sn 5s": 1, "the rest": 5}, "states_at_the_fermi_level_per_eV_per_atom_of_its_element": {"Ca 3d": 0.29, "Tl 6s": 0.054, "Tl 6p": 0.52, "Sn 5s": 0.04, "Sn 5p": 0.56}}, "structure": {"cell": {"a": 5.467, "b": 16.433, "c": 7.664}, "sites": [["Ca", "4k", 0, 0, 0.2541], ["Ca", "8n", 0, 0.3352, 0.2497], ["Tl", "2b", 0.5, 0, 0], ["Tl", "4i", 0, 0.167, 0], ["Tl", "4j", 0, 0.1725, 0.5], ["Sn", "2c", 0.5, 0, 0.5]], "relaxed_in": "r²SCAN", "starting_structure": "a calculated one from the Alexandria database"}, "ground_state": {"method": "r²SCAN", "program": "our DFT code", "energy_above_hull_meV_per_atom": 9, "magnetic_order": "none"}, "notes_on_the_results": {"notes": ["Within 1.5 eV of the Fermi level the density of states, per eV and atom and averaged over about 0.1 eV, is highest (0.83) at the lower end of that range. Within 1.5 eV of the Fermi level it is lowest (0.40) at +0.40 eV."]}, "run_times": {"this_property": ["Our DFT code, r²SCAN single point with density of states, 2 runs (12 atoms, 245 k-points, 1,521-point k-mesh for the density of states): 76 to 98 s each on 16 vCPUs (Intel Xeon).", "Of these, the runs added for the analysis of the shells (methods run: r²SCAN) used 26 vCPU-minutes.", "Of these, the runs added for the analysis of the Fermi level (methods run: r²SCAN) used 20 vCPU-minutes.", "A calculation may also rest on runs that weren't added for it."]}}